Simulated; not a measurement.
{"formula": "K2IrOs3O12", "space_group": "C2", "property": "magnetic ground state among collinear orders", "method": {"name": "r²SCAN", "program": "dft", "known_error": "On oxides and halides that come out as metals without a U in our tests, it told rightly whether a magnet has a net moment or is an antiferromagnet in 25 of 44, and gave moments to 32 of 38 that have no magnetic order. Its competing phases and elements may have used any of our builds. Put on one zero, their energies agreed within 0.13 meV per atom in nine of ten, but about one magnetic run in fifty ended in another state."}, "notes": ["The moments are spins alone, and a site's is that within a sphere whose radius is about 0.4 of its atom's shortest bond. That holds only a third to three quarters of a 4d or 5d ion's spin.", "A label such as Os2 counts that element's sites, in the structure's order.", "The values with spin–orbit coupling rest on a further run, with no atom moved and the spins started along c. All the others leave it out.", "Without a U, r²SCAN can turn an insulating oxide or halide with moments into a metal.", "The magnetic orders were compared without spin–orbit coupling, which is strong on Os, and can change which is lowest.", "r²SCAN can give a metal moments that are too large, or that the real one lacks, and can choose the wrong order."], "caution": "Some of these results are doubtful; see the notes after them.", "values": {"magnetic_order": "antiferromagnetic", "kind_of_order_is_decided_in_this_method": true, "net_moment_μB_per_formula_unit": 0.0, "site_moments_μB": {"Ir": [0.03, -0.03], "Os2": [0.48, -0.48], "Os1": [0.47, -0.47], "O2": [0.05, -0.05]}, "with_spin_orbit": {"sizes_of_spin_moments_μB": {"Os": 0.45}}, "without_it_on_the_same_k_points": {"sizes_of_spin_moments_μB": {"Os": 0.47}}, "list_of_orders": [{"order": "the ground state's order (spins opposed in 2/3 of the Os–Os pairs at 3.59 Å)", "energy_meV_per_magnetic_atom": -2.2}, {"order": "no moments", "energy_meV_per_magnetic_atom": 0}]}, "structure": {"cell": {"a": 12.228, "b": 7.186, "c": 7.1, "beta": 124.63}, "sites": [["K", "4c", 0.1241, 0, 0.3719], ["Ir", "2a", 0, 0.4519, 0], ["Os", "2b", 0, 0.4501, 0.5], ["Os", "4c", 0.2497, 0.7024, 0.0021], ["O", "4c", 0.0714, 0.4463, 0.3266], ["O", "4c", 0.1214, 0.2504, 0.6792], ["O", "4c", 0.1244, 0.6331, 0.6925], ["O", "4c", 0.1267, 0.2511, 0.0683], ["O", "4c", 0.129, 0.6459, 0.0738], ["O", "4c", 0.1854, 0.9497, 0.9348]], "relaxed_in": "r²SCAN", "starting_structure": "a calculated one from the Alexandria database"}, "ground_state": {"method": "r²SCAN", "program": "dft", "energy_above_hull_meV_per_atom": 39}, "notes_on_the_results": {"notes": ["By their coarse meshes of k-points, the list's energies can be several meV off.", "The crystal's relaxation began in space group R-3m with 18 atoms in the primitive cell, and didn't keep that symmetry.", "Spins are parallel out to 3.57 Å, and opposed in all of the Os2–Os2 pairs at 3.59 Å and in all of the Os1–Os2 pairs at 3.60 Å. The spins form (010) layers 1.8 Å apart, two up and two down. The pairs that O bridges at over 140° are Os–O–Os at 3.60 Å (140 to 144°), all opposed.", "This is the lowest state found from nine collinear starts. The list's distances and energies, per Os, are from rougher runs with fewer k-points, on the structure relaxed from parallel spins. With the two compared states relaxed and with the full k-points, this state lies 36 meV per Os below the state without moments.", "This order ends lower than in the list, after a relaxation that shifts atoms by up to 0.34 Å."]}}